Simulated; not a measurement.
{"formula": "Ag2MnSiS4", "space_group": "I-42m", "property": "refractive index and optical absorption", "method": {"name": "r²SCAN by independent particles, moved to HSE06's gap, without excitons, local fields, phonons or spin–orbit coupling", "program": "dft", "known_error": "We have no test on magnets, and in our tests on 54 other crystals with direct gaps over 1.2 eV, it missed the refractive index measured below the gap by 3% on average."}, "notes": ["In a magnet one shift for all transitions is crude, and those within an ion's own shell, which colour many such crystals, are missing.", "The onsets share the error of HSE06's gap. In our tests on eight chalcogenides of divalent manganese, HSE06 missed the measured gap by 0.3 eV on average, and was about 1 eV too narrow in the one oxide.", "The remaining notes are on the crystal's structure and ground state.", "r²SCAN can choose the wrong magnetic order, or give one to a crystal that really has none."], "caution": "Some of these results are doubtful; see the notes after them.", "structure": {"cell": {"a": 5.419, "c": 11.663}, "sites": [["Ag", "4d", 0, 0.5, 0.25], ["Mn", "2a", 0, 0, 0], ["Si", "2b", 0, 0, 0.5], ["S", "8i", 0.2265, 0.2265, 0.3927]], "relaxed_in": "r²SCAN", "starting_structure": "a calculated one from the Alexandria database"}, "values": {"refractive_index_at_long_wavelengths": 2.37, "electronic_permittivity": 5.64, "refractive_index_at_589_nm": 2.51, "refractive_index_at_589_nm_by_polarisation": {"across c": 2.49, "along c": 2.55}, "birefringence_at_long_wavelengths": 0.064, "birefringence_at_589_nm": 0.067, "abbe_number": null, "onset_of_direct_absorption_at_1_per_μm_eV": 2.74, "onset_above_band_gap_eV": 0.12, "onset_of_direct_absorption_at_10_per_μm_eV": 3.55, "direct_absorption_at_589_nm_per_μm": 0, "efficiency_of_an_ideal_solar_cell_0.5_μm_thick_by_direct_absorption_percent": 7.5}, "ground_state": {"method": "r²SCAN", "program": "dft", "energy_above_hull_meV_per_atom": 10, "magnetic_order": "antiferromagnetic"}, "notes_on_the_results": {"notes": ["Every transition is moved up by 0.76 eV, which makes the least direct gap 2.71 eV, as in HSE06. The band gap in HSE06 is 2.62 eV, and without phonons nothing is absorbed between the two.", "The transition across r²SCAN's least direct gap is allowed: its Kane energy 2|p|²/m is 1.88 eV, as a mean over polarisations (2.7 across c and 0.14 along c). That is summed over the 2 transitions within about 0.03 eV of the lowest.", "The polarisations' onsets lie close together: their spread, from where one reaches 1 per μm to where all do, is 0.06 eV.", "Up to 10 eV, the mean ε₂, smoothed, has peaks of 6.5 at 5.5 eV and 7.4 at 8.3 eV.", "The mean index rises by 0.1352 from 656 to 486 nm, for an Abbe number of 11.2, which doesn't count, since the crystal absorbs at or near those wavelengths.", "Sunlight (AM1.5G) offers 4.9 mA/cm² above the band gap of 2.62 eV, of which a film 500 nm thick on a mirror, with no reflection at its front, absorbs 3.5 by direct transitions. With only the radiative loss of a perfect absorber with that gap, a film's efficiency would be 7.5%.", "The order of its spins splits polarisations that the given structure makes alike, so the spread of the onsets is unsure, and the birefringence may owe something to that order.", "The remaining notes are on the crystal's structure and ground state.", "Without a U, the gap in r²SCAN of a compound with moments on an open d shell can be several times too narrow."]}, "run_times": {"this_property": ["HSE06 single point with band energies (16 atoms, 25 k-points, bands at 7 k-points, spin-polarised): 2.6 min on 16 vCPUs (AMD EPYC).", "r²SCAN single point with independent-particle optics, 2 runs (16 atoms, 128 k-points, spin-polarised): 38 s (1 k-point for the optics, 37 empty bands) and 14 min (75 empty bands) on 16 vCPUs (AMD EPYC).", "Together these used 4.6 vCPU-hours."]}}